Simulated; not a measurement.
{"material": "amorphous Nb₇₀Ge₃₀", "nominal_atomic_percent": {"Ge": 30.0, "Nb": 70.0}, "how_its_cells_were_made": "The learned potential PET-MAD-S 1.6 cooled 6 melts of about 100 atoms (starting temperature 2200 to 2500 K) at 17 to 20 K/ps, with its pressure corrected to DFT's, to 45% of their starting temperature, and then to 300 K in a few ps. VASP, in r²SCAN at one k-point, without spin, then relaxed each glass's atoms and volume at 0 K. So fast a quench leaves more disorder than a real glass has, and the composition may really crystallise or unmix.", "cell": "Number 2 of 6. One cell's values scatter about the glass's.", "atoms_in_the_cell": {"Ge": 30, "Nb": 70}, "structure": {"method": "A learned potential's quench, relaxed in r²SCAN by VASP.", "cubic_cell_side_angstrom": 12.061, "positions_angstrom": {"Ge": [[2.77, 1.33, 2.66], [9.41, 9.35, 5.57], [11.06, 5.44, 8.93], [6.14, 11.53, 9.23], [6.08, 3.81, 3.08], [1.37, 11.5, 7.09], [4.02, 1.78, 11.86], [5.09, 5.78, 11.59], [2.25, 3.01, 8.67], [0.82, 7.68, 9.63], [9.89, 10.03, 9.34], [1.54, 11.03, 11.8], [6.09, 7.04, 4.55], [11.24, 5.05, 3.55], [0.25, 8.65, 2.71], [8.6, 3.97, 6.29], [8.06, 11.81, 6.42], [3.73, 6.79, 2.0], [5.69, 11.8, 3.97], [6.18, 6.77, 7.73], [7.54, 2.56, 9.99], [8.05, 8.18, 0.69], [1.38, 4.14, 0.48], [5.45, 9.12, 9.63], [8.72, 11.88, 0.89], [3.99, 11.15, 2.02], [3.28, 6.46, 6.52], [10.99, 11.78, 4.35], [11.22, 0.93, 9.26], [8.38, 4.75, 1.2]], "Nb": [[8.6, 0.3, 9.0], [10.7, 11.09, 7.06], [10.92, 3.77, 1.26], [3.84, 5.28, 4.17], [0.99, 11.23, 2.33], [6.75, 2.23, 7.33], [10.21, 6.75, 1.53], [4.32, 4.25, 7.64], [2.18, 3.87, 5.96], [4.34, 2.27, 4.57], [8.32, 2.24, 2.04], [11.89, 5.91, 11.42], [0.45, 10.27, 9.28], [9.64, 3.18, 8.64], [2.48, 6.56, 11.66], [3.63, 10.87, 8.44], [8.21, 8.25, 3.37], [1.1, 1.52, 0.47], [3.77, 3.96, 1.59], [0.05, 3.28, 10.28], [8.48, 11.68, 3.64], [5.48, 11.94, 6.6], [4.54, 11.17, 11.42], [8.58, 4.99, 3.77], [10.9, 0.92, 2.01], [1.16, 0.95, 4.85], [9.96, 7.87, 10.73], [6.4, 6.33, 1.94], [3.28, 1.31, 6.95], [4.74, 8.8, 6.71], [2.04, 0.63, 9.82], [9.86, 1.57, 6.5], [5.55, 1.35, 1.99], [10.05, 9.83, 1.82], [1.9, 8.62, 7.32], [0.94, 6.3, 5.29], [10.56, 2.6, 4.21], [3.92, 6.89, 9.22], [8.29, 6.93, 5.96], [5.19, 8.34, 0.15], [2.49, 8.14, 4.3], [7.42, 2.04, 4.65], [10.95, 11.33, 11.51], [7.07, 7.19, 10.4], [1.27, 3.47, 3.29], [6.69, 10.34, 1.78], [9.79, 1.87, 11.43], [4.86, 8.93, 3.27], [6.74, 9.76, 5.17], [1.13, 6.21, 2.14], [3.3, 10.75, 5.26], [2.86, 9.2, 10.47], [0.33, 9.69, 5.28], [9.28, 4.77, 10.88], [6.18, 4.7, 5.73], [4.86, 1.79, 9.34], [8.64, 6.05, 8.38], [3.39, 4.06, 10.65], [6.25, 4.69, 9.35], [6.28, 3.5, 0.06], [0.21, 8.66, 0.04], [1.49, 5.53, 8.31], [10.99, 4.89, 6.25], [10.67, 7.41, 4.35], [10.93, 7.87, 7.38], [7.69, 10.09, 10.97], [7.83, 9.12, 8.0], [6.72, 0.72, 11.62], [2.6, 9.07, 1.36], [0.33, 2.23, 7.22]]}}, "density": {"method": "The volume that VASP's r²SCAN gave after the learned potential's quench.", "known_error": "Against 31 measured amorphous metals it was 3% high on average, and its root-mean-square error in a change was 9%.", "g_per_cm3": 8.22}, "resistivity": {"method": "Calculated by the Kubo–Greenwood formula, in r²SCAN without spin, by our plane-wave PAW DFT code, at 500 eV on a shifted 3×3×3 mesh. The formula's delta function is broadened to a half-width of 0.1 eV at 1/e of its height. The conductivity is averaged over the axes. The structure is VASP's relaxed one, with no thermal motion, so the temperature enters only by the Fermi function. Spin–orbit coupling, localisation beyond the cell, and a real sample's impurities, voids and surfaces are left out.", "known_error": "It narrowly missed our bar on 93 measured amorphous metals with under 40% of Mn, Fe and Co. It was about 10% low on average, and the root-mean-square error of the logarithm was 26% (32% among films), against 53% for one constant. By a split made afterwards, the 71 that are based on transition metals give 21% against 28%, with 83% of clearly different pairs in the right order, where our bar is 85%. All ten that measure over 300 µΩ cm came out at 0.4 to 0.7 of that. Only one of the 93 held nitrogen, and none was a boride or phosphide of an early transition metal.", "at_300_k_microohm_cm": 174.0, "at_other_broadenings_microohm_cm": {"0.05 eV": 181.0, "0.2 eV": 175.0, "0.4 eV": 170.0}, "notes_on_the_results": {"cautions": ["Among the checked alloys that were calculated at 100 to 200 µΩ cm, one constant did as well as this method (22%), so a small difference from another such alloy may not be real."]}}, "density_of_states": {"method": "Our sums over the same levels, in r²SCAN without spin, by our plane-wave PAW DFT code, each broadened by exp(−x²/s²) with s = 0.15 eV, and counting both spins.", "known_error": "It wasn't checked against measurements. A measured Sommerfeld coefficient is larger than the bare one, by the electrons' coupling to vibrations and spins.", "at_the_fermi_level_per_ev_and_atom": 0.62}, "run_times": ["r²SCAN ground state and Kubo–Greenwood sums in our DFT code (100 atoms): 264 s on 16 vCPUs (AMD EPYC)."]}